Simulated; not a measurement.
{"series": "H replaced by F (1 for each (1×1) cell), on H-ended (110) faces of the class: group IV", "what_changes": "the material, and with it the slab's cell and thickness", "about": "These values are gathered from the members' own records, and the series may have further members that aren't given here. A pair of members is compared in the methods that have both. The methods disagree on it if two put it in opposite orders, each by more than any stated margin, and it's otherwise too close to tell if one is within that margin. Signs are counted likewise. A percentage is null where the mean size is within the margin. Agreement between methods doesn't show that they're right.", "quantities": [{"quantity": "the mean energy of H(surface) + HF(g) → F(surface) + H₂(g), in eV", "methods_and_checks": ["r²SCAN+rVV10, on the lowest structures that a search on learned potentials and DFT's relaxations found. A mean or a change counts from the starting surface. RPBE, rev-vdW-DF2 and HSE06 are single points on the r²SCAN+rVV10 structures and lattice, and of those only rev-vdW-DF2 has dispersion. The cell keeps the untreated lattice, so a modified layer can be strained. Energies have no zero-point, thermal or spin–orbit terms, and none is a barrier. Against measurements, r²SCAN+rVV10 overbound atoms on metals by a mean 12% of their bonds (28% for halogens), where RPBE erred by 5%, and its shifts of levels were off by 38%. Both missed our marks. No binding energy was checked on a semiconductor."], "members": [{"member": "Ge(110), with one H on each top Ge atom, at 4.4 per nm²", "note": "The added atoms lie on the surface, and break none of its back bonds.", "r²SCAN+rVV10": -0.4, "RPBE": -0.3, "rev-vdW-DF2": -0.41, "HSE06": -0.19}, {"member": "Si(110), with one H on each top Si atom, at 4.8 per nm²", "note": "The added atoms lie on the surface, and break none of its back bonds.", "r²SCAN+rVV10": -1.01, "RPBE": -0.82, "rev-vdW-DF2": -0.97, "HSE06": -0.8}], "agreement": {"margin": 0.03, "all methods": {"on_each_member's_sign": {"agree": 2, "disagree": 0}, "on_each_pair's_order": {"agree": 1, "disagree": 0}}, "RPBE against r²SCAN+rVV10": {"on_each_member's_sign": {"agree": 2, "disagree": 0}, "on_each_pair's_order": {"agree": 1, "disagree": 0}, "mean_difference": 0.145, "mean_absolute_difference_as_percent_of_the_mean_size": 20.6, "mean_absolute_difference_in_changes_between_members_as_percent_of_their_mean_size": 14.8}, "rev-vdW-DF2 against r²SCAN+rVV10": {"on_each_member's_sign": {"agree": 2, "disagree": 0}, "on_each_pair's_order": {"agree": 1, "disagree": 0}, "mean_difference": 0.015, "mean_absolute_difference_as_percent_of_the_mean_size": 3.5, "mean_absolute_difference_in_changes_between_members_as_percent_of_their_mean_size": 8.2}, "HSE06 against r²SCAN+rVV10": {"on_each_member's_sign": {"agree": 2, "disagree": 0}, "on_each_pair's_order": {"agree": 1, "disagree": 0}, "mean_difference": 0.21, "mean_absolute_difference_as_percent_of_the_mean_size": 29.8, "mean_absolute_difference_in_changes_between_members_as_percent_of_their_mean_size": 0.0}}}, {"quantity": "the rise of the vacuum level over the slab's inside, in eV", "methods_and_checks": ["r²SCAN+rVV10, on the lowest structures that a search on learned potentials and DFT's relaxations found. A mean or a change counts from the starting surface. RPBE, rev-vdW-DF2 and HSE06 are single points on the r²SCAN+rVV10 structures and lattice, and of those only rev-vdW-DF2 has dispersion. The cell keeps the untreated lattice, so a modified layer can be strained. Energies have no zero-point, thermal or spin–orbit terms, and none is a barrier. Against measurements, r²SCAN+rVV10 overbound atoms on metals by a mean 12% of their bonds (28% for halogens), where RPBE erred by 5%, and its shifts of levels were off by 38%. Both missed our marks. No binding energy was checked on a semiconductor."], "members": [{"member": "Ge(110), with one H on each top Ge atom, at 4.4 per nm²", "r²SCAN+rVV10": 1.24, "RPBE": 1.16, "rev-vdW-DF2": 1.2, "HSE06": 1.28}, {"member": "Si(110), with one H on each top Si atom, at 4.8 per nm²", "r²SCAN+rVV10": 0.84, "RPBE": 0.8, "rev-vdW-DF2": 0.83, "HSE06": 0.9}], "agreement": {"margin": 0.03, "all methods": {"on_each_member's_sign": {"agree": 2, "disagree": 0}, "on_each_pair's_order": {"agree": 1, "disagree": 0}}, "RPBE against r²SCAN+rVV10": {"on_each_member's_sign": {"agree": 2, "disagree": 0}, "on_each_pair's_order": {"agree": 1, "disagree": 0}, "mean_difference": -0.06, "mean_absolute_difference_as_percent_of_the_mean_size": 5.8, "mean_absolute_difference_in_changes_between_members_as_percent_of_their_mean_size": 10.0}, "rev-vdW-DF2 against r²SCAN+rVV10": {"on_each_member's_sign": {"agree": 2, "disagree": 0}, "on_each_pair's_order": {"agree": 1, "disagree": 0}, "mean_difference": -0.025, "mean_absolute_difference_as_percent_of_the_mean_size": 2.4, "mean_absolute_difference_in_changes_between_members_as_percent_of_their_mean_size": 7.5}, "HSE06 against r²SCAN+rVV10": {"on_each_member's_sign": {"agree": 2, "disagree": 0}, "on_each_pair's_order": {"agree": 1, "disagree": 0}, "mean_difference": 0.05, "mean_absolute_difference_as_percent_of_the_mean_size": 4.8, "mean_absolute_difference_in_changes_between_members_as_percent_of_their_mean_size": 5.0}}}]}